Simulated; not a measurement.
{"formula": "Li2ZnSnSe4", "space_group": "Pc", "property": "point defect", "of": {"defect": "Al on Sn's site"}, "method": {"name": "r²SCAN supercell at one k-point, searched from several starting structures in PBEsol, corrected for its size, and set against HSE06's band edges", "program": "VASP 6.6.1, with our DFT code for the band edges and the permittivity, and pydefect 0.10.1 for the correction", "known_error": "Twenty-four acceptors' levels were 0.26 eV from measured ones on average, and mostly too deep, and localised holes were up to 0.8 eV too deep; formation energies were 0.5 eV off for Schottky and Frenkel pairs, nearly all in halides, and a like calculation of neutral oxygen vacancies was 0.8 eV off."}, "notes": ["Charges from +1 to −1 were calculated, in a supercell of 48 atoms whose images lie 9.8 Å apart. There, at one mean-value k-point, away from Γ, VASP relaxed nine defect structures with PBEsol, and then, with r²SCAN, the best at each charge that the defect held. A relaxation stops, often at its first step in the second functional, once it is predicted to gain under 4 meV more in the first or 8 meV in the second, and that gain is counted. One that runs out of steps may have up to 50 meV left. The size correction (after Kumagai and Oba) uses a static permittivity of 7.5 to 8.3 by axis.", "The remaining notes are on the crystal's structure and ground state.", "The gap in r²SCAN is typically 20 to 30% too narrow, by our tests."], "caution": "Some of these results are doubtful; see the notes after them.", "values": {"host_band_gap_eV": 2.57, "stable_charges": [1, 0, -1], "transition_levels": [{"charges": "+1/0", "above_valence_band_eV": null, "below_conduction_band_eV": null}, {"charges": "0/-1", "above_valence_band_eV": 0.6, "below_conduction_band_eV": 1.98, "kind": "hole localised at the defect"}], "formation_energy_with_fermi_level_at_valence_band_top_eV": {"+1": 0.72, "0": 0.96, "-1": 1.56}, "formation_energy_with_fermi_level_in_mid_gap_eV": 0.28, "growth_for_these_energies": {"favours_the_defect": "most", "chemical_potentials_from_elements_at_0_K_eV": {"Al": -2.92, "Sn": -1.61}, "in_equilibrium_with": ["elemental Se", "solid ZnSe from the Materials Project", "solid Li₂Se from the Materials Project", "solid LiAlSe₂ from the Materials Project"]}, "unpaired_electrons": {"+1": 0, "0": 1, "-1": 0}, "capture_of_a_carrier": {"charge_before": 0, "captures": "electron", "zero_phonon_line_eV": 1.98, "relaxation_energy_eV": 0.71, "mean_phonon_energy_meV": 26, "huang_rhys_factor": 27.6, "classical_barrier_to_nonradiative_capture_eV": 0.57, "emission_peak_if_radiative_eV": 1.27, "emission_width_at_300_K_eV": 0.47}}, "structure": {"cell": {"a": 6.732, "b": 7.068, "c": 10.738, "beta": 128.78}, "sites": [["Li", "2a", 0, 0.1598, 0], ["Li", "2a", 0.2534, 0.335, 0.755], ["Zn", "2a", 0.7475, 0.3249, 0.2509], ["Sn", "2a", 0.4995, 0.1729, 0.5028], ["Se", "2a", 0.1166, 0.1822, 0.4982], ["Se", "2a", 0.382, 0.3277, 0.2515], ["Se", "2a", 0.6275, 0.1673, 0.0086], ["Se", "2a", 0.8689, 0.3455, 0.7507]], "relaxed_in": "r²SCAN", "starting_structure": "a measured one from the Crystallography Open Database"}, "ground_state": {"method": "r²SCAN", "program": "our DFT code", "energy_above_hull_meV_per_atom": 0, "magnetic_order": "none"}, "notes_on_the_results": {"notes": ["Aligned by the mean electrostatic potential, HSE06's valence-band top lies 0.31 eV below r²SCAN's, and its conduction-band bottom 0.19 eV above r²SCAN's, whose gap is 2.07 eV with the supercell's settings. These values leave out spin–orbit coupling, which narrows the ground state's gap by 0.10 eV. Unless it is said below, a deep level stays put while those edges move, so its depth changes by that edge's shift.", "The level (+1/0) isn't settled, since if the localised hole comes out too deep, it comes out too near the valence band. The crossing (+1/−1) doesn't depend on that, and lies 0.42 eV above the valence-band top. At the level (0/−1) the hole is localised on a pair of Se that were 3.95 Å apart. Its energy is taken from the orbital that it empties, in the distorted cell with that orbital filled, since r²SCAN would spread it out, and moves with the valence-band top from r²SCAN to HSE06.", "At a charge of −1, it has 4 Se at 2.40 Å, where Sn had 4 Se at 2.54 Å. At a charge of +1, it has 4 Se at 2.31 to 2.49 Å, where Sn had 4 Se at 2.54 Å, and lies 0.4 Å off the site, and one Se atom has moved 1.1 Å off its site, and two Se have formed a bond of 2.44 Å. At a charge of 0 the defect has the localised hole. It is shared by two Se, which close from 3.95 to 3.53 Å and hold 56% and 24% of its orbital.", "At a charge of 0 the defect can capture an electron from the conduction-band bottom, which frees 1.98 eV. The atoms then move, by 4.4 amu^½ Å in mass-weighted distance, and give 0.71 eV to phonons, so the emission peaks at 1.27 eV. Of that relaxation, 0.11 eV is the correction for the cell's size, mostly for the ions' polarisation beyond it. The motion and its forces are only those within the cell. By the forces that set off that motion, the phonons' mean energy is 26 meV, and so the Huang–Rhys factor is 28. That makes the band 0.32 eV wide at half its height in the cold, and 0.47 eV at 300 K. The two states' parabolas cross 0.57 eV up, which is the classical barrier to capture without light. Any error in HSE06's gap passes into these energies. Stiff modes rule the phonons' mean energy, so the Huang–Rhys factor is a lower bound. In our tests in GaN, this method's emission peaks were 0.15 to 0.9 eV too low.", "These numbers aren't settled, and are only for information. Counted from the valence-band top, the runs put the level (+1/0) at 0.24 eV.", "With the Fermi level less than 1.01 eV below the conduction-band bottom its energy is below zero, so it would form until it had pushed the Fermi level back.", "The charge 0 is stable by only 0.18 eV, which is within this method's error, so it may not be stable at all. This Al has no valence electron left to give once the defect's charge is −1, so at +1 the further holes are on the host's atoms. Only the nearest neighbours are listed, so longer bonds may be left out. HSE06 often makes so wide a gap too narrow, by a few tenths of an eV or, in the widest, by over 2 eV, so levels may lie further from one edge or both than is given, and one just inside the true gap may be missed. The edges' error also passes into the formation energies of charged states, and of those with a shallow or localised carrier."]}, "run_times": {"this_property": ["Our DFT code, r²SCAN single point (16 atoms, 36 k-points): 26 s on 4 vCPUs (Intel Xeon).", "Our DFT code, HSE06 single point with band energies (16 atoms, 36 k-points, bands at 3 k-points): 4.6 min on 16 vCPUs (Intel Xeon).", "Our DFT code, r²SCAN single point with band energies (16 atoms, 54 k-points, bands at 4 k-points): 28 s on 4 vCPUs (Intel Xeon).", "Our DFT code, r²SCAN DFPT Γ-point phonons, permittivity and Born charges with their ground state (16 atoms, 36 k-points, further k-points of its own for the field's response): 2.0 min on 16 vCPUs (AMD EPYC).", "pydefect, finite-size charge corrections, 14 runs: 2 to 3 s each on 4 vCPUs (AMD EPYC), summing to 29 s.", "Its runs, timed or not, include those on the perfect crystal, and any on an element, but not those behind its hull of competing phases."]}}